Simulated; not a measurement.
{"formula": "HfZrO4", "space_group": "P-1", "property": "a dopant's or impurity's charge states, levels and formation energy", "of": {"defect": "Al on Zr's site"}, "series": ["Guests on Zr's site in HfZrO4 (P-1)", "Al on Zr's site in different crystals"], "results": {"r²SCAN": {"method": {"name": "r²SCAN supercell at one k-point, searched from several starting structures in PBEsol, corrected for its size, and set against HSE06's band edges, with the energies of the states that are stable or nearly so from a larger supercell of 144 atoms", "program": "VASP 6.6.1 for the supercells and the alignment of the band edges, and our DFT code for the host's permittivities, gap in HSE06 and competing phases, with our own scripts for the search, the relaxations and the size correction", "known_error": "As it's run here, 23 levels of single acceptors were 0.20 eV from measured ones on average, or 48% of their mean depth, and mostly too deep. It gave no value for 1 more, which may be the harder ones. The tests of the method as it's run here weren't blind: the calculation, and our rules for which values count, were refined after results on those cases had been seen, though nothing was fitted to them. With earlier builds and no larger supercell, a blind test missed our pass mark on 15 acceptors, whose depths were 0.20 eV from measured ones on average (75% of the mean depth), and mostly too large. Localised holes have come out as much as 0.8 eV too deep, which for Zn in Ga₂O₃ was 108% of the measured depth. Formation energies were checked only for 8 interstitial 3d metals in Si, and were 0.43 eV (16%) from measured ones on average, and mostly too low.", "formation_energies": "They are VASP's, all raised by 0.01 eV, which is our DFT code's difference from it on single points at a charge of −1, each with its own elements. That is because VASP's PAW files here are lighter."}, "values": {"host_band_gap_in_HSE06_eV": 5.38, "stable_charges": [1, 0, -1], "transition_levels": [{"charges": "+1/0", "above_valence_band_eV": null, "below_conduction_band_eV": null}, {"charges": "0/-1", "rests_on": "the carrier's orbital in the distorted cell without it, which avoids self-interaction", "above_valence_band_eV": 1.2, "below_conduction_band_eV": 4.18, "kind": "hole localised at the defect"}], "formation_energy_with_fermi_level_at_valence_band_top_eV": {"+1": 1.69, "0": 2.67, "-1": 3.87}, "formation_energy_with_fermi_level_in_mid_gap_eV": 1.18, "growth_for_these_energies": {"favours_the_defect": "most", "chemical_potentials_from_elements_at_0_K_eV": {"Al": -6.62, "Zr": -9.04}, "in_equilibrium_with": ["O₂ gas at 1000 K and 1 bar", "solid Al₂O₃ from the Materials Project", "solid ZrO₂ from the Materials Project"]}, "unpaired_electrons": {"+1": 0, "0": 1, "-1": 0}, "capture_of_a_carrier": {"charge_before": 0, "captures": "electron", "zero_phonon_line_eV": 4.18, "relaxation_energy_eV": 1.3, "mean_phonon_energy_meV": 50, "huang_rhys_factor": 26.0, "emission_peak_if_radiative_eV": 2.89, "emission_width_at_300_K_eV": 0.69}, "further_charges_may_be_stable": true}, "bader_charges": {"method": "Bader's partition of r²SCAN's density in our DFT code, on VASP's structures and spins, in units of e. They are usually much smaller than formal charges.", "by_the_cell's_charge": {"+1": {"guest": 2.6, "atom_that_it_replaces": 2.69, "nearest_neighbours": [{"element": "O", "count": 5, "mean_charge": -1.32, "in_the_perfect_crystal": -1.35}]}, "−1": {"guest": 2.59, "atom_that_it_replaces": 2.69, "nearest_neighbours": [{"element": "O", "count": 6, "mean_charge": -1.44, "in_the_perfect_crystal": -1.35}]}}}, "second_code": {"method": "Our DFT code repeated the stable states in r²SCAN as single points on VASP's structures and spins, with its own PAW files and its own energies of the elements. It then searched each for a lower electronic state, with the spin free and the atoms held. The structures, the band edges, any change in a larger supercell and any hydrogen-like estimate are taken from the first calculation, so those aren't checked. For a localised carrier only the closed shell at its structure was repeated, since its energy is taken from that.", "levels_above_valence_band": {"(0/−1)": {"VASP_eV": 1.2, "dft_eV": 1.19, "difference_as_percent_of_the_gap": -0.1}}, "formation_energy_from_the_elements_in_mid_gap": {"VASP_eV": 3.59, "dft_eV": 3.6, "difference_as_percent": 0.4}, "search_by_charge": {"+1": "It found no state more than 0.05 eV lower.", "−1": "It found no state more than 0.05 eV lower."}}}, "HSE06": {"method": {"name": "HSE06 supercell at one k-point, with the atoms relaxed from where r²SCAN left them after a search in PBEsol, and corrected for its size, with r²SCAN's changes of energy in a larger supercell of 144 atoms", "program": "Our DFT code, after the semilocal runs in VASP 6.6.1, with our own scripts for the search, the relaxations and the size correction", "known_error": "As it's run here, 22 levels of single acceptors were 0.12 eV from measured ones on average, or 29% of their mean depth. It gave no value for 2 more, which may be the harder ones. The tests of the method as it's run here weren't blind: the calculation, and our rules for which values count, were refined after results on those cases had been seen, though nothing was fitted to them. It usually binds a localised hole less deeply than the study in r²SCAN does."}, "values": {"host_band_gap_eV": 5.45, "stable_charges": [1, -1], "transition_levels": [{"charges": "+1/-1", "above_valence_band_eV": 1.25, "below_conduction_band_eV": 4.2}], "further_charges_may_be_stable": true}}, "DD-RSH-CAM": {"method": {"name": "DD-RSH-CAM supercell at one k-point, with the atoms relaxed from where r²SCAN left them after a search in PBEsol, and corrected for its size, with r²SCAN's changes of energy in a larger supercell of 144 atoms", "program": "Our DFT code, after the semilocal runs in VASP 6.6.1, with our own scripts for the search, the relaxations and the size correction", "known_error": "As it's run here, 20 levels of single acceptors were 0.53 eV from measured ones on average, or 122% of their mean depth, and mostly too deep. We count that as a miss. It gave no value for 4 more, which may be the harder ones. The tests of the method as it's run here weren't blind: the calculation, and our rules for which values count, were refined after results on those cases had been seen, though nothing was fitted to them. Localised holes have come out over 1 eV too deep, which for Li in MgO is over 150% of the measured depth."}, "values": {"host_band_gap_eV": 6.53, "stable_charges": [1, -1], "transition_levels": [{"charges": "+1/-1", "above_valence_band_eV": 2.03, "below_conduction_band_eV": 4.5}], "further_charges_may_be_stable": true}}}, "formation_energy_from_the_elements_in_mid_gap": {"about": "The guest comes from its element at 0 K, and any atom that it replaces returns to its own, so no compound limits their chemical potentials. The Fermi level is in the middle of HSE06's gap, and each method has its own lowest charge there. The elements have r²SCAN's structures and magnetic orders in each method, but for weak moments and moves worth under 0.05 eV, and any change that r²SCAN found in a larger supercell is added in each. Unless it's noted otherwise, the r²SCAN and rev-vdW-DF2 values are VASP's, shifted by our DFT code's difference from it on single points in r²SCAN. The HSE06 value comes from the same code and supercells as its levels, with no dispersion forces. The rev-vdW-DF2 value comes from single points in VASP on r²SCAN's structures and spins, at each charge within 0.5 eV of the lowest in r²SCAN. HSE06's and rev-vdW-DF2's formation energies haven't been checked against measurements. HSE06's value rests on elemental Zr, and a hybrid is poorly suited to a metal with partly filled d bands.", "r²SCAN": {"program": "VASP, shifted towards our DFT code", "charge": -1, "energy_eV": 3.6}, "HSE06": {"program": "our DFT code", "charge": -1, "energy_eV": 3.7, "by_charge_with_fermi_level_at_valence_band_top_eV": {"+1": 3.92, "−1": 6.42}}, "rev-vdW-DF2": {"program": "VASP, shifted towards our DFT code", "charge": -1, "energy_eV": 3.25}, "agreement": {"on_the_sign": "they agree", "spread_eV": 0.45, "spread_as_percent_of_the_mean_size": 13}}, "explaining_quantities": {"about": "These are for the first supercell, and the charges that came out stable, except those whose energy is only an estimate. Each functional relaxes from the last one's structure, and stops once it's predicted to gain under 8 meV more (16 in r²SCAN, after its first step), so distances may be a few hundredths of an Å off its own minimum, or still the last one's. One k-point can split bonds that should be equal, by as much as 6% for a soft centre in a narrow gap, and so a splitting of that size doesn't show a real distortion. A guest's move off its site may be false too. Orbitals are Kohn–Sham ones at the supercell's one k-point, which misses the band edges, and count from that functional's own valence-band top with no correction for the cell's charge, so they aren't transition levels. The nearest atoms needn't all be bonded.", "host_band_edges_on_r²SCAN's_structure_with_the_mean_potentials_aligned": {"r²SCAN": {"valence_band_top_eV": 0.0, "conduction_band_bottom_eV": 4.29}, "HSE06": {"valence_band_top_eV": -0.7, "conduction_band_bottom_eV": 4.68}}, "host_static_permittivity_in_r²SCAN_principal_values": [15.5, 19.6, 21.4], "r²SCAN": {"moments_and_shares": "within VASP's atomic spheres", "nearest_atoms_of_the_replaced_atom_Å": {"O": [2.06, 2.07, 2.15, 2.16, 2.18, 2.26, 2.27]}, "by_charge": {"+1": {"nearest_atoms_Å": {"O": [1.82, 1.86, 1.9, 1.91, 1.99, 2.36, 2.76]}, "guest_off_its_site_Å": 0.47, "largest_move_of_a_host_atom_Å": 1.13, "the_cell's_moment_μB": 0, "highest_filled_orbital": {"eV": -0.07, "percent_on_the_guest": 0}, "lowest_empty_orbital": {"eV": 3.61, "percent_on_the_guest": 0}}, "0": {"nearest_atoms_Å": {"O": [1.86, 1.93, 1.96, 2.02, 2.03, 2.09, 2.89]}, "guest_off_its_site_Å": 0.36, "largest_move_of_a_host_atom_Å": 0.31, "percent_of_the_trapped_carrier_on_the_guest": 0}, "-1": {"no_atom_moved_in_this_functional": true, "nearest_atoms_Å": {"O": [1.88, 1.93, 1.98, 2.06, 2.11, 2.16, 2.79]}, "guest_off_its_site_Å": 0.24, "largest_move_of_a_host_atom_Å": 0.3, "the_cell's_moment_μB": 0, "highest_filled_orbital": {"eV": 0.04, "percent_on_the_guest": 0}, "lowest_empty_orbital": {"eV": 4.52, "percent_on_the_guest": 0}}}}, "HSE06": {"moments_and_shares": "Hirshfeld's and Voronoi's, in our DFT code", "nearest_atoms_of_the_replaced_atom_Å": {"O": [2.05, 2.06, 2.14, 2.16, 2.17, 2.26, 2.27]}, "by_charge": {"+1": {"nearest_atoms_Å": {"O": [1.86, 1.9, 1.91, 2.0, 2.38, 2.74]}, "guest_off_its_site_Å": 0.47, "largest_move_of_a_host_atom_Å": 1.14, "the_cell's_moment_μB": 0, "highest_filled_orbital": {"eV": -0.07, "percent_on_the_guest": 0}, "lowest_empty_orbital": {"eV": 5.41, "percent_on_the_guest": 1}}, "-1": {"nearest_atoms_Å": {"O": [1.86, 1.92, 1.97, 2.04, 2.1, 2.16, 2.8]}, "guest_off_its_site_Å": 0.24, "largest_move_of_a_host_atom_Å": 0.31, "the_cell's_moment_μB": 0, "highest_filled_orbital": {"eV": 0.03, "percent_on_the_guest": 0}, "lowest_empty_orbital": {"eV": 5.7, "percent_on_the_guest": 0}}}}, "DD-RSH-CAM": {"moments_and_shares": "Hirshfeld's and Voronoi's, in our DFT code", "nearest_atoms_of_the_replaced_atom_Å": {"O": [2.05, 2.06, 2.13, 2.15, 2.16, 2.26, 2.28]}, "by_charge": {"+1": {"nearest_atoms_Å": {"O": [1.8, 1.85, 1.9, 1.9, 1.99, 2.38, 2.74]}, "guest_off_its_site_Å": 0.48, "largest_move_of_a_host_atom_Å": 1.16, "the_cell's_moment_μB": 0, "highest_filled_orbital": {"eV": -0.08, "percent_on_the_guest": 0}, "lowest_empty_orbital": {"eV": 6.68, "percent_on_the_guest": 0}}, "-1": {"nearest_atoms_Å": {"O": [1.86, 1.91, 1.96, 2.03, 2.1, 2.19, 2.81]}, "guest_off_its_site_Å": 0.24, "largest_move_of_a_host_atom_Å": 0.32, "the_cell's_moment_μB": 0, "highest_filled_orbital": {"eV": 0.01, "percent_on_the_guest": 0}, "lowest_empty_orbital": {"eV": 6.79, "percent_on_the_guest": 0}}}}}, "structure": {"host": {"relaxed_in": "r²SCAN", "relaxed_by": "our DFT code", "cell": {"a": 5.133, "b": 5.204, "c": 5.312, "alpha": 89.89, "beta": 80.57, "gamma": 89.85}, "sites": [["Hf", "2i", 0.2229, 0.4587, 0.2084], ["Zr", "2i", 0.2246, 0.0427, 0.7095], ["O", "2i", 0.0505, 0.7554, 0.9784], ["O", "2i", 0.052, 0.7403, 0.4782], ["O", "2i", 0.4289, 0.167, 0.3435], ["O", "2i", 0.4318, 0.3345, 0.8447]], "starting_structure": "an ordered model of a disordered alloy, made by putting other elements into a structure from the Materials Project or the Crystallography Open Database and relaxing it with the learned potential PET-OMat"}, "defect_in_r²SCAN": {"supercell_vectors_Å": [[-6.006, 5.199, -5.218], [-6.042, -5.209, -5.214], [-3.35, 0.023, 10.493]], "the_16_nearest_atoms_from_the_guest_by_charge_Å": {"+1": [["O", 1.67, -0.73, 0.0], ["O", -1.06, -1.19, -0.97], ["O", 0.15, 1.5, 1.16], ["O", 0.68, 1.02, -1.47], ["O", -0.7, -1.02, 1.57], ["O", -1.7, 1.46, -0.73], ["O", -1.12, 1.57, 1.97], ["Zr", 2.42, -0.05, -1.91], ["Hf", -2.23, -2.21, 0.69], ["Zr", -2.69, -0.02, -1.92], ["O", 1.24, -1.56, -2.66], ["Hf", -0.46, 2.5, -2.29], ["O", -3.46, -0.79, -0.09], ["Hf", -0.44, -2.69, -2.36], ["O", 1.19, -3.33, 0.97], ["Hf", 2.89, -2.21, 0.68]], "0": [["O", 1.62, -0.9, -0.04], ["O", 0.69, 0.84, -1.59], ["O", -1.07, -1.33, -0.96], ["O", -0.69, -1.08, 1.56], ["O", -1.51, 1.24, -0.57], ["O", 1.06, 1.53, 0.96], ["O", -1.28, 1.49, 2.12], ["Zr", 2.41, -0.21, -1.93], ["Hf", -2.23, -2.32, 0.71], ["Hf", -0.46, 2.35, -2.3], ["Zr", -2.72, -0.22, -1.91], ["O", 1.22, -1.73, -2.66], ["O", -3.47, -0.9, -0.05], ["Hf", -2.21, 2.77, 0.73], ["Hf", -0.48, -2.82, -2.35], ["O", 2.11, -1.72, 2.57]], "-1": [["O", 1.56, -1.04, -0.11], ["O", 0.62, 0.7, -1.69], ["O", 0.96, 1.48, 0.9], ["O", -1.6, 1.11, -0.67], ["O", -0.77, -1.25, 1.52], ["O", -1.18, -1.49, -1.03], ["O", -1.4, 1.3, 2.03], ["Zr", 2.33, -0.38, -2.01], ["Hf", -0.55, 2.19, -2.39], ["Hf", -2.3, -2.46, 0.63], ["Zr", -2.79, -0.39, -1.98], ["O", 1.12, -1.89, -2.75], ["Hf", -2.3, 2.61, 0.65], ["Hf", 0.29, 2.2, 2.8], ["O", 3.42, 1.19, -0.79], ["O", -3.56, -1.05, -0.11]]}}}, "notes": {"on all the methods": ["Charges from +1 to −1 were calculated, in a supercell of 72 atoms whose images lie 9.5 Å apart. There, at one mean-value k-point, away from Γ, VASP relaxed 49 defect structures with PBEsol, and then, with r²SCAN, the best at each charge that the defect held. A relaxation stops, often at its first step in the second functional, once it is predicted to gain under 4 meV more in the first or 8 meV in the second (16 after its first step), and that gain is counted. One that runs out of steps may have up to 50 meV left. The size correction (after Kumagai and Oba) uses a static permittivity of 16 to 21 by axis. Of the structures in PBEsol, 20 began from random distortions, at charges of +1, 0 and −1, and nine of these came to no usable end. Where PBEsol left other forms near the best there, the lowest few were relaxed in r²SCAN too. That stage found no clearly lower state that is counted. Since the first supercell's size can decide between close structures, one more of them, at a charge of −1, was relaxed in r²SCAN in a larger one too. No clearly lower state came of that.", "The search didn't go past a charge of +1, at which two O are bonded to each other. Such a state can often take a further hole, so a higher charge may be stable.", "This Al has no valence electron left to give once the defect's charge is −1, so at +1 the further holes are on the host's atoms.", "Only the nearest neighbours are listed, so longer bonds may be left out.", "Every value leaves out spin–orbit coupling, which in r²SCAN hardly changes the host's gap.", "The host was relaxed with its symmetry kept. On a coarser k-mesh that both codes took, VASP's gap with the supercell's PAW files differs from our DFT code's in HSE06 by −0.027 eV (−0.5%), and in DD-RSH-CAM by −0.047 eV (−0.7%). The conduction-band bottom is set by our DFT code's gap, so depths below it from VASP's cells would change by as much against VASP's own.", "DD-RSH-CAM's share of exact exchange comes from the electronic permittivity in r²SCAN, and wasn't made self-consistent. Fitted to the screening in the random-phase approximation on r²SCAN's bands, its inverse range is 1.49 Å⁻¹.", "The search can still miss a lower structure. In 91 settled defects of a random sample, twelve further random starting structures at each charge that they held lowered the least energy at some Fermi level by over 0.1 eV in 11, in r²SCAN's first supercell. The median of those falls was 0.4 eV (17% of the gap), and the largest 1.9 eV. Counting unstable charges too, 27 of 424 states fell by over 0.1 eV. This record's values include no such further random structures.", "To scale any error here, 0.1 eV is 1.9% of this crystal's gap in HSE06. The tests and other runs of ours that the methods' notes cite mostly used earlier builds of the programs."], "on r²SCAN": ["Aligned by the mean electrostatic potential, HSE06's valence-band top lies 0.70 eV below r²SCAN's, and its conduction-band bottom 0.39 eV above r²SCAN's, whose gap is 4.29 eV with the supercell's settings. Unless it is said below, a deep level stays put while those edges move, so its depth changes by that edge's shift.", "With r²SCAN, VASP also relaxed the states that are stable or nearly so in a larger supercell, of 144 atoms whose images lie 12.4 Å apart, and corrected them likewise. That changed their energies by +0.06 eV at +1, 0.00 eV at 0, +0.01 eV at 0 with the hole trapped and +0.03 eV at −1. The results include those changes, while the structures and the relaxation that follows a capture are the first cell's. Any other charge takes the change of the nearest one that was repeated without a trapped carrier. Counting from the valence-band top, the first cell alone gave (+1/0) at 1.03 eV; (0/−1) at 1.17 eV.", "The level (+1/0) isn't settled, since if the localised hole comes out too deep, it comes out too near the valence band. The crossing (+1/−1) doesn't depend on that, and lies 1.09 eV above the valence-band top. At the level (0/−1) the hole is localised on a single O (one with 1 Al and 2 Hf neighbours). Its energy is taken from the orbital that it empties, in the distorted cell with that orbital filled, since r²SCAN would spread it out, and moves with the valence-band top from r²SCAN to HSE06.", "At a charge of −1, it has 6 O at 1.88 to 2.16 Å, where Zr had 7 O at 2.05 to 2.27 Å (of which 1 O is now 2.79 Å away). At a charge of +1, it has 6 O at 1.82 to 2.36 Å, where Zr had 7 O at 2.05 to 2.27 Å (of which 1 O is now 2.76 Å away), and lies 0.5 Å off the site, and one O atom has moved 1.1 Å off its site, and two O have formed a bond of 1.51 Å. At a charge of 0 the defect has the localised hole. 78% of its orbital is on one O. The O's bond to Al, of 1.98 Å, lengthens by 0.11 Å, and its 2 bonds to Hf, of 2.08 to 2.13 Å, lengthen by between 0.15 and 0.22 Å.", "At a charge of 0 the defect can capture an electron from the conduction-band bottom, which frees 4.18 eV. The atoms then move, by 3.1 amu^½ Å in mass-weighted distance, and give 1.30 eV to phonons, so the emission peaks at 2.89 eV. Of that relaxation, 0.35 eV is the correction for the cell's size, mostly for the ions' polarisation beyond it. The motion and its forces are only those within the cell. By the forces that set off that motion, the phonons' mean energy is 50 meV, and so the Huang–Rhys factor is 26. That makes the band 0.60 eV wide at half its height in the cold, and 0.69 eV at 300 K. The two states' parabolas cross 1.6 eV up, which is the classical barrier to capture without light. Any error in HSE06's gap passes into these energies. Stiff modes rule the phonons' mean energy, so the Huang–Rhys factor is a lower bound. The electron is taken from its band's edge, though by this method it first traps itself in this crystal, by 0.17 eV, which would lower the zero-phonon line by as much. In our tests of an earlier version of this method in GaN, emission peaks were 0.15 to 0.9 eV too low, or 4 to 26% of its gap.", "By this method a hole also traps itself in the perfect crystal, by 0.35 eV, so no more than the rest of its depth binds it to the defect.", "These numbers aren't settled, and are only for information. Counted from the valence-band top, the runs put the level (+1/0) at 0.98 eV.", "O₂ is taken as no richer than at 1000 K and 1 bar, and all else is at 0 K. With the Fermi level less than 1.51 eV below the conduction-band bottom its energy is below zero, so it would form until it had pushed the Fermi level back.", "The charge 0 is stable by only 0.11 eV, which is within this method's error, so it may not be stable at all. HSE06 often makes so wide a gap too narrow, by a few tenths of an eV or, in the widest, by over 2 eV, so levels may lie further from one edge or both than is given, and one just inside the true gap may be missed. The edges' error also passes into the formation energies of charged states, and of those with a shallow or localised carrier.", "The chemical potentials rest on energies at 0 K in r²SCAN, by our DFT code, of the elements, the host and any competing phases, each relaxed within its symmetry and searched for lower magnetic states in small cells. Those phases were picked from lists of known and predicted crystals by earlier calculations and learned potentials' estimates, so one may have been missed. Unmeasured cells that seem to be only the host with a little of the guest weren't counted.", "Between the charges +1 and −1 this Al's Bader charge changes by only 0.01 e, so the carriers that make that difference probably lie mostly on the host's atoms."], "on HSE06": ["Our DFT code then relaxed the perfect cell and four of the defect's structures in HSE06, on the same lattice. The perfect cell's atoms moved by up to 0.02 Å, which gained 0.10 eV, and the defect's structures were given the same moves beforehand. The valence-band top and the gap of 5.45 eV are HSE06's by our DFT code for the crystal's own cell, whose atoms were relaxed likewise, but on a k-mesh and with its symmetry kept. That widened the gap by 0.07 eV.", "At each structure's end our DFT code searched for a lower electronic state, with the net spin free. The atoms were held in that search, so it can miss a state that is lower only once they have moved. For the states that count it found none more than 0.03 eV lower.", "With r²SCAN, VASP also relaxed the states that are stable or nearly so in a larger supercell, of 144 atoms whose images lie 12.4 Å apart, and corrected them likewise. That changed their energies by +0.06 eV at +1, +0.01 eV at 0 and +0.03 eV at −1. HSE06 wasn't run in that cell, and its energies at those charges are given the same changes. Any other charge takes the change of the nearest one that was repeated without a trapped carrier. Where its own hole is spread and not trapped, that state takes the change of the one without it.", "As the Fermi level rises through the gap, the defect's charge goes from +1 to −1. (+1/−1) lies 1.25 eV above the valence-band top and 4.20 eV below the conduction-band bottom. It takes more than one electron at once (negative U), and there the charge 0 lies 0.33 eV higher.", "Counting from the valence-band top, the study from r²SCAN's energies, in HSE06's gap of 5.38 eV on r²SCAN's structure, has (+1/0) unsettled at 0.98 eV; (0/−1) at 1.19 eV. That study's energy at a charge of 0 isn't plain r²SCAN's, whose self-interaction tends to spread a carrier. The trapped hole's energy is taken from its orbital, as calculated in the same structure without that carrier.", "At a charge of −1, it has 6 O at 1.86 to 2.16 Å, where Zr had 7 O at 2.04 to 2.27 Å (of which 1 O is now 2.80 Å away).", "The defect's own relaxation in HSE06 gained 0.04 eV at +1, 0.01 eV at 0 and 0.01 eV at −1. With self-interaction taken out, the study in r²SCAN traps a hole 1.19 eV from the valence-band top, at a charge of 0. Methods can differ by half an eV or more on such a carrier, even on one structure.", "The following capture's numbers are only for information, and aren't settled, since one of its two states isn't counted as stable. At a charge of 0 the defect can capture an electron from the conduction-band bottom, which frees 4.53 eV. Of that relaxation, 0.37 eV is the correction for the cell's size, mostly for the ions' polarisation beyond it. The motion and its forces are only those within the cell. By the forces that set off that motion, the phonons' mean energy is 50 meV, and so the Huang–Rhys factor is 30. That makes the band 0.64 eV wide at half its height in the cold, and 0.74 eV at 300 K. The two states' parabolas cross 1.6 eV up, which is the classical barrier to capture without light. Any error in HSE06's gap passes into these energies. This capture is at the level (0/−1), 0.92 eV above the valence-band top and 4.53 eV below the conduction-band bottom. That isn't among the levels above, since the state at a charge of 0 misses being stable by 0.33 eV where it comes nearest. In that state, with one unpaired electron and 82% of the atoms' spin on one O, it has 6 O at 1.85 to 2.10 Å, where Zr had 7 O at 2.04 to 2.27 Å (of which 1 O is now 2.91 Å away), and lies 0.4 Å off the site.", "HSE06 often makes so wide a gap too narrow, by a few tenths of an eV or, in the widest, by over 2 eV, so levels may lie further from one edge or both than is given, and one just inside the true gap may be missed."], "on DD-RSH-CAM": ["Our DFT code then relaxed the perfect cell and four of the defect's structures in DD-RSH-CAM, on the same lattice. The perfect cell's atoms moved by up to 0.06 Å, which gained 0.20 eV, and the defect's structures were given the same moves beforehand. The valence-band top and the gap of 6.53 eV are DD-RSH-CAM's by our DFT code for the crystal's own cell, whose atoms were relaxed likewise, but on a k-mesh and with its symmetry kept. That widened the gap by 0.14 eV. DD-RSH-CAM's share of exact exchange falls from 100% at short range to 21% at long range, which is the inverse of the crystal's electronic permittivity, and is half way between at 0.3 Å. Where a band edge is made of d levels whose shell isn't full, DD-RSH-CAM's gap can be far too wide: by 1 to 3 eV in the monoxides from MnO to NiO (Liu et al., 2020, J. Phys.: Condens. Matter 32, 015502). In our tests it is 0.7 eV too wide in TiO₂, whose shell is empty, and in LiCoO₂, whose cobalt has no moment, it is 6.5 eV where HSE06 gives 4.2.", "At each structure's end our DFT code searched for a lower electronic state, with the net spin free. The atoms were held in that search, so it can miss a state that is lower only once they have moved. For the states that count it found none more than 0.03 eV lower.", "With r²SCAN, VASP also relaxed the states that are stable or nearly so in a larger supercell, of 144 atoms whose images lie 12.4 Å apart, and corrected them likewise. That changed their energies by +0.06 eV at +1, +0.01 eV at 0 and +0.03 eV at −1. DD-RSH-CAM wasn't run in that cell, and its energies at those charges are given the same changes. Any other charge takes the change of the nearest one that was repeated without a trapped carrier. Where its own hole is spread and not trapped, that state takes the change of the one without it.", "As the Fermi level rises through the gap, the defect's charge goes from +1 to −1. (+1/−1) lies 2.03 eV above the valence-band top and 4.50 eV below the conduction-band bottom. It takes more than one electron at once (negative U), and there the charge 0 lies 0.15 eV higher.", "Counting from the valence-band top, the study from r²SCAN's energies, in HSE06's gap of 5.4 eV, has (+1/0) unsettled at 0.98 eV; (0/−1) at 1.19 eV. That puts (0/−1) 4.18 eV below HSE06's conduction-band bottom. That study's energy at a charge of 0 isn't plain r²SCAN's, whose self-interaction tends to spread a carrier. The trapped hole's energy is taken from its orbital, as calculated in the same structure without that carrier.", "At a charge of −1, it has 6 O at 1.86 to 2.19 Å, where Zr had 7 O at 2.04 to 2.28 Å (of which 1 O is now 2.81 Å away). At a charge of +1, it has 5 O at 1.80 to 1.99 Å, where Zr had 7 O at 2.04 to 2.28 Å (of which 2 O are now 2.38 to 2.74 Å away), and lies 0.5 Å off the site, and one O atom has moved 1.2 Å off its site, and two O have formed a bond of 1.44 Å.", "The defect's own relaxation in DD-RSH-CAM gained 0.07 eV at +1, 0.04 eV at 0 and 0.02 eV at −1. With self-interaction taken out, the study in r²SCAN traps a hole 1.19 eV from the valence-band top, at a charge of 0. Methods can differ by half an eV or more on such a carrier, even on one structure.", "The following capture's numbers are only for information, and aren't settled, since one of its two states isn't counted as stable. At a charge of 0 the defect can capture an electron from the conduction-band bottom, which frees 4.65 eV. The atoms then move, by 3.6 amu^½ Å in mass-weighted distance, and give 1.60 eV to phonons, so the emission peaks at 3.05 eV. Of that relaxation, 0.38 eV is the correction for the cell's size, mostly for the ions' polarisation beyond it. The motion and its forces are only those within the cell. By the forces that set off that motion, the phonons' mean energy is 49 meV, and so the Huang–Rhys factor is 32. That makes the band 0.66 eV wide at half its height in the cold, and 0.77 eV at 300 K. The two states' parabolas cross 1.5 eV up, which is the classical barrier to capture without light. Any error in DD-RSH-CAM's gap passes into these energies. This capture is at the level (0/−1), 1.88 eV above the valence-band top and 4.65 eV below the conduction-band bottom. That isn't among the levels above, since the state at a charge of 0 misses being stable by 0.15 eV where it comes nearest. In that state, with one unpaired electron and 88% of the atoms' spin on one O, it has 6 O at 1.84 to 2.13 Å, where Zr had 7 O at 2.04 to 2.28 Å (of which 1 O is now 2.95 Å away), and lies 0.4 Å off the site."]}, "run_times": ["HSE06 single point, with a search for lower states, in our DFT code (72 atoms): 23 s on one H200.", "HSE06 relaxation, with a search for lower states, in our DFT code (72 atoms): 20 s on one H200.", "HSE06 band edges of the host in our DFT code (12 atoms): 26 s on 16 vCPUs (AMD EPYC).", "HSE06 relaxation of the host's own cell in our DFT code (12 atoms): 180 s on 8 vCPUs (Intel Xeon).", "HSE06 band edges of the host in our DFT code (12 atoms): 40 s on 8 vCPUs (AMD EPYC).", "HSE06 relaxation, with a search for lower states, in our DFT code, 4 runs (72 atoms): 647 to 1,311 s each on 8 vCPUs (AMD EPYC, Intel Xeon).", "DD-RSH-CAM single point, with a search for lower states, in our DFT code (72 atoms): 27 s on one H200.", "DD-RSH-CAM relaxation, with a search for lower states, in our DFT code (72 atoms): 22 s on one H200.", "DD-RSH-CAM band edges of the host in our DFT code (12 atoms): 32 s on 16 vCPUs (AMD EPYC).", "DD-RSH-CAM relaxation of the host's own cell in our DFT code (12 atoms): 278 s on 8 vCPUs (Intel Xeon).", "DD-RSH-CAM band edges of the host in our DFT code (12 atoms): 132 s on 8 vCPUs (AMD EPYC).", "DD-RSH-CAM relaxation, with a search for lower states, in our DFT code, 4 runs (72 atoms): 793 to 3,397 s each on 8 vCPUs (AMD EPYC, Intel Xeon).", "HSE06 single point, with a search for lower states, in our DFT code (72 atoms): 274 s on 8 vCPUs (Intel Xeon).", "DD-RSH-CAM single point, with a search for lower states, in our DFT code (72 atoms): 322 s on 8 vCPUs (Intel Xeon).", "HSE06 single point of a reference in our DFT code, 2 runs (1 to 2 atoms): 11 to 41 s each on 8 vCPUs (AMD EPYC).", "r²SCAN single point, with a search for lower states, in our DFT code, 4 runs (72 atoms): 44 to 74 s each on 8 vCPUs (AMD EPYC, Intel Xeon).", "r²SCAN single point of a reference in our DFT code, 2 runs (1 to 2 atoms): 3 to 8 s each on 8 vCPUs (AMD EPYC)."]}